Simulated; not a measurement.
{"formula": "C4H4N4Cl2", "space_group": "P2_1/c", "property": "refractive index and optical absorption", "method": {"name": "r²SCAN+rVV10 by independent particles, moved to HSE06's gap, without excitons, local fields, phonons or spin–orbit coupling", "program": "dft", "known_error": "In our tests on three crystals of molecules or rare-gas atoms the refractive index was 6 to 9% too high, partly because their relaxed cells are denser than the measured ones."}, "notes": ["Local fields, which are strong in a molecule or a molecular ion, would lower the index most along its bonds, and can halve the birefringence.", "The onsets rest on HSE06's gap, which is too narrow in such crystals, and leave out excitons, which lower a real edge and so take back much of that error, or reverse it. In our two tests, that gap lay 0.3 and 0.4 eV above the measured edge of absorption.", "The remaining notes are on the crystal's structure and ground state.", "In a crystal of molecules, the gap in r²SCAN+rVV10 was typically 35 to 45% narrower than by G₀W₀ in our tests."], "values": {"refractive_index_at_long_wavelengths": 1.91, "electronic_permittivity": 3.65, "refractive_index_at_589_nm": 2.02, "refractive_index_at_589_nm_by_polarisation": {"at 10° from a": 1.72, "at 33° from c": 2.0, "along b": 2.31}, "birefringence_at_long_wavelengths": 0.469, "birefringence_at_589_nm": 0.597, "abbe_number": 7.5, "onset_of_direct_absorption_at_1_per_μm_eV": 3.0, "onset_above_band_gap_eV": 0.09, "onset_of_direct_absorption_at_10_per_μm_eV": 3.03, "direct_absorption_at_589_nm_per_μm": 0, "efficiency_of_an_ideal_solar_cell_0.5_μm_thick_by_direct_absorption_percent": 4.1}, "structure": {"cell": {"a": 3.617, "b": 14.491, "c": 6.559, "beta": 112.58}, "sites": [["C", "4e", 0.0898, 0.0563, 0.1814], ["C", "4e", 0.1743, 0.5812, 0.5321], ["H", "4e", -0.0086, 0.1618, 0.358], ["H", "4e", 0.3485, 0.0831, 0.5091], ["N", "4e", 0.1922, 0.1131, 0.36], ["N", "4e", 0.2605, 0.5273, 0.705], ["Cl", "4e", 0.3973, 0.6894, 0.5739]], "relaxed_in": "r²SCAN+rVV10", "starting_structure": "a measured one from the Crystallography Open Database"}, "ground_state": {"method": "r²SCAN+rVV10", "program": "dft", "energy_above_hull_meV_per_atom": 189, "magnetic_order": "none"}, "notes_on_the_results": {"notes": ["Every transition is moved up by 0.78 eV, which makes the least direct gap 3.00 eV, as in HSE06. The band gap in HSE06 is 2.91 eV, and without phonons nothing is absorbed between the two.", "The transition across r²SCAN+rVV10's least direct gap, at Γ, is weak: its Kane energy 2|p|²/m is 0.43 eV, as a mean over polarisations. Several states lie at each end, and the Kane energy is summed over those at one end. The first transition at that point whose mean Kane energy is 1 eV or more lies 1.50 eV higher. But absorption is strong just above that gap, so the transition across the least direct gap doesn't describe the edge.", "Some polarisation reaches 1 per μm at 3.00 eV, and at 3.20 eV all of them do, a spread of 0.19 eV. The first polarisation lies along b and the last nearly perpendicular to the ab plane, 90° apart.", "Up to 10 eV, the mean ε₂, smoothed by 0.1 eV, has 6 peaks, of which the lowest in energy and the most prominent are 3.8 at 3.4 eV, 4.6 at 5.0 eV, 2.7 at 5.8 eV and 4.5 at 7.2 eV.", "Sunlight (AM1.5G) offers 2.4 mA/cm² above the band gap of 2.91 eV, of which a film 500 nm thick on a mirror, with no reflection at its front, absorbs 1.7 by direct transitions. With only the radiative loss of a perfect absorber with that gap, a film's efficiency would be 4.1%.", "The remaining notes are on the crystal's structure and ground state.", "Its volume ends 5% smaller than in the measured structure from which it began. The calculation leaves out thermal and zero-point expansion."]}, "run_times": {"this_property": ["HSE06 single point with band energies (28 atoms, 30 k-points, bands at 6 k-points): 19 s on 16 vCPUs (AMD EPYC).", "r²SCAN+rVV10 single point with independent-particle optics (28 atoms, 48 k-points, 128 bands, k·p interpolation between the k-points): 22 s on 16 vCPUs (AMD EPYC).", "r²SCAN+rVV10 single point with independent-particle optics (28 atoms, 48 k-points, 1 k-point for the optics, 38 empty bands): 12 s on 16 vCPUs (AMD EPYC).", "Together these used 14 vCPU-minutes."]}}